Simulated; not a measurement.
{"formula": "Ti2IrAu2", "space_group": "Cmmm", "property": "Mössbauer parameters", "of": {"nucleus": "193Ir"}, "method": {"name": "r²SCAN", "program": "dft", "known_error": "These runs use the DFT code's usual PAW data, as the ground state did."}, "notes": ["The hyperfine field rests on the calculated magnetic order, leaves out its orbital and dipolar parts, which can be as large, and isn't given as a value. It has hardly been tested at this nucleus, and may be several times off.", "Spin–orbit coupling is left out, which can move the gradients at and beside Ir and Au. In our tests it moved some heavy elements' by next to nothing, and Bi's in Bi₂Se₃ by over half.", "The gradients are those of the magnetic state, whose order, uneven filling of the orbitals or slight distortion can give a site a gradient or an asymmetry that the structure's symmetry forbids.", "The remaining notes are on the crystal's structure and ground state.", "r²SCAN can give a metal moments that are too large, or that the real one lacks, and can choose the wrong order."], "values": {"sites": {"Ir": {"isomer_shift_mm_per_s": 1.38, "quadrupole_splitting_mm_per_s": -0.31, "Vzz_1e21_V_per_m2": -2.03, "asymmetry": 0.12, "Vzz_axis": "along b", "contact_hyperfine_field_T": null}}}, "structure": {"cell": {"a": 2.895, "b": 19.839, "c": 2.891}, "sites": [["Ti", "4i", 0, 0.0882, 0], ["Ir", "2c", 0.5, 0, 0.5], ["Au", "4j", 0, 0.3128, 0.5]], "relaxed_in": "r²SCAN", "starting_structure": "a calculated one from the Alexandria database"}, "ground_state": {"method": "r²SCAN", "program": "dft", "energy_above_hull_meV_per_atom": 93, "magnetic_order": "antiferromagnetic"}, "notes_on_the_results": {"notes": ["The parameters are for atoms at rest. Velocities are for the γ ray of 73 keV. The splitting has the sign of eQVzz, for the ground level's tabulated quadrupole moment Q of +751 mb (Stone, IAEA, INDC(NDS)-0833, 2021).", "At Ir, a coarser mesh of k-points changes the quadrupole splitting by 0.02 mm/s.", "At Ir the calculation gives a contact hyperfine field of zero.", "By Löwdin's projections in the DFT code, Ir's d orbitals hold 7.96 electrons, and dxy + dx²−y² − (dxz + dyz)/2 − dz² is −0.05, with z along the axis of Vzz. These counts move charge from anions to cations, so they compare only between sites with like neighbours, and to about 0.03 electron. A positive imbalance makes Vzz more positive, but uneven p orbitals, which aren't counted, often outweigh it.", "The isomer shift is against Ir metal, from the density at the nucleus by a straight line that is fitted to the measured shifts of 7 sites. So few sites make the known error itself unsure, and five of them are complex ions, which we calculated in salts of our own choice."]}, "run_times": {"this_property": ["r²SCAN single point with electric field gradients (10 atoms, 2,394 k-points, spin-polarised): 2.8 min on 16 vCPUs (Intel Xeon).", "r²SCAN single point with electric field gradients on a coarser k-mesh as a check (10 atoms, 1,156 k-points, spin-polarised): 91 s on 16 vCPUs (Intel Xeon).", "r²SCAN single point (10 atoms, 560 k-points, spin-polarised): 51 s on 16 vCPUs (Intel Xeon).", "Together these used 82 vCPU-minutes."]}}